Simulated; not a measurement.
{"formula": "C7H12Ag3N3O6S", "space_group": "P-1", "property": "electric field gradients and quadrupole couplings", "method": {"name": "r²SCAN+rVV10", "program": "dft", "known_error": "In our tests on 74 crystals, 83 quadrupole couplings of various elements lay typically 10% from the measured ones, and within 25% four times in five, though small ones can be far off."}, "notes": ["The gradients are for atoms at rest. Vzz is the tensor's principal value of largest size. A coupling is the size of eQVzz/h, for the isotope's tabulated quadrupole moment Q (Stone, IAEA, INDC(NDS)-0833, 2021). A site's number counts its element's sites in the structure's order.", "Our tests had no ²H, and no ¹⁴N in a molecule. Where water or a CH₃, NH₃ or NH₄ group turns, a measured coupling is an average, and can be far smaller.", "The remaining notes are on the crystal's structure and ground state.", "r²SCAN+rVV10 puts Cu's and Ag's filled d levels too high, so such a compound's gap is typically 0.6 to 1.1 eV too narrow, and can close."], "caution": "Some of these results are doubtful; see the notes after them.", "structure": {"cell": {"a": 5.904, "b": 8.199, "c": 13.421, "alpha": 92.1, "beta": 78.48, "gamma": 80.66}, "sites": [["Ag", "1a", 0, 0, 0], ["Ag", "1f", 0.5, 0, 0.5], ["Ag", "2i", 0.0431, 0.3261, 0.9668], ["Ag", "2i", 0.1277, 0.9034, 0.4002], ["C", "2i", 0.1367, 0.8647, 0.7123], ["C", "2i", 0.2156, 0.7165, 0.7566], ["C", "2i", 0.2229, 0.0075, 0.7404], ["C", "2i", 0.3631, 0.1547, 0.0908], ["C", "2i", 0.3692, 0.7134, 0.8225], ["C", "2i", 0.3804, 0.0022, 0.8041], ["C", "2i", 0.4572, 0.8544, 0.8463], ["O", "2i", 0.0007, 0.8653, 0.6469], ["O", "2i", 0.1159, 0.4527, 0.2646], ["O", "2i", 0.2482, 0.4964, 0.6095], ["O", "2i", 0.2448, 0.4023, 0.7791], ["O", "2i", 0.2587, 0.0322, 0.0883], ["O", "2i", 0.3241, 0.2857, 0.0441], ["N", "2i", 0.2522, 0.6682, 0.1024], ["N", "2i", 0.2498, 0.6552, 0.4212], ["N", "2i", 0.3654, 0.2322, 0.448], ["H", "2i", 0.1637, 0.1247, 0.7103], ["H", "2i", 0.1883, 0.5795, 0.3743], ["H", "2i", 0.2397, 0.7811, 0.1392], ["H", "2i", 0.2505, 0.2234, 0.4009], ["H", "2i", 0.2465, 0.5796, 0.1538], ["H", "2i", 0.2836, 0.3156, 0.5079], ["H", "2i", 0.2002, 0.6259, 0.4948], ["H", "2i", 0.4087, 0.649, 0.0514], ["H", "2i", 0.4274, 0.5974, 0.8528], ["H", "2i", 0.4995, 0.2827, 0.4083], ["H", "2i", 0.4285, 0.6242, 0.4026], ["H", "2i", 0.4453, 0.114, 0.8212], ["S", "2i", 0.1398, 0.5275, 0.7195]], "relaxed_in": "r²SCAN+rVV10", "starting_structure": "a measured one from the Crystallography Open Database"}, "values": {"sites": {"Ag1": {"Vzz_1e21_V_per_m2": -16.3, "asymmetry": 0.08}, "Ag2": {"Vzz_1e21_V_per_m2": -23.9, "asymmetry": 0.03}, "Ag3": {"Vzz_1e21_V_per_m2": -20.2, "asymmetry": 0.34}, "Ag4": {"Vzz_1e21_V_per_m2": -24.0, "asymmetry": 0.06}, "C1": {"Vzz_1e21_V_per_m2": -2.84, "asymmetry": 0.95}, "C2": {"Vzz_1e21_V_per_m2": -1.46, "asymmetry": 0.6}, "C3": {"Vzz_1e21_V_per_m2": 1.76, "asymmetry": 0.56}, "C4": {"Vzz_1e21_V_per_m2": 3.53, "asymmetry": 0.54}, "C5": {"Vzz_1e21_V_per_m2": 3.64, "asymmetry": 0.15}, "C6": {"Vzz_1e21_V_per_m2": 3.73, "asymmetry": 0.07}, "C7": {"Vzz_1e21_V_per_m2": 1.31, "asymmetry": 0.85}, "O1": {"Vzz_1e21_V_per_m2": 12.7, "asymmetry": 0.36, "isotope": "17O", "quadrupole_coupling_size_MHz": 7.85, "highest_NQR_line_MHz": 2.3}, "O2": {"Vzz_1e21_V_per_m2": 12.2, "asymmetry": 0.12, "isotope": "17O", "quadrupole_coupling_size_MHz": 7.57, "highest_NQR_line_MHz": 2.26}, "O3": {"Vzz_1e21_V_per_m2": 12.4, "asymmetry": 0.15, "isotope": "17O", "quadrupole_coupling_size_MHz": 7.69, "highest_NQR_line_MHz": 2.3}, "O4": {"Vzz_1e21_V_per_m2": 12.1, "asymmetry": 0.07, "isotope": "17O", "quadrupole_coupling_size_MHz": 7.47, "highest_NQR_line_MHz": 2.24}, "O5": {"Vzz_1e21_V_per_m2": 10.7, "asymmetry": 0.96, "isotope": "17O", "quadrupole_coupling_size_MHz": 6.62, "highest_NQR_line_MHz": 1.76}, "O6": {"Vzz_1e21_V_per_m2": 11.1, "asymmetry": 0.77, "isotope": "17O", "quadrupole_coupling_size_MHz": 6.87, "highest_NQR_line_MHz": 1.89}, "N1": {"Vzz_1e21_V_per_m2": -4.03, "asymmetry": 0.23, "Vzz_axis": "at 69° to the line to its nearest atom, an H", "isotope": "14N", "quadrupole_coupling_size_MHz": 1.99, "highest_NQR_line_MHz": 1.61}, "N2": {"Vzz_1e21_V_per_m2": -3.44, "asymmetry": 0.09, "Vzz_axis": "at 68° to the line to its nearest atom, an H", "isotope": "14N", "quadrupole_coupling_size_MHz": 1.7, "highest_NQR_line_MHz": 1.31}, "N3": {"Vzz_1e21_V_per_m2": -3.78, "asymmetry": 0.24, "Vzz_axis": "at 66° to the line to its nearest atom, an H", "isotope": "14N", "quadrupole_coupling_size_MHz": 1.87, "highest_NQR_line_MHz": 1.51}, "H1": {"Vzz_1e21_V_per_m2": 2.81, "asymmetry": 0.08, "isotope": "2H", "quadrupole_coupling_size_MHz": 0.194, "highest_NQR_line_MHz": 0.15}, "H2": {"Vzz_1e21_V_per_m2": 3.11, "asymmetry": 0.07, "isotope": "2H", "quadrupole_coupling_size_MHz": 0.215, "highest_NQR_line_MHz": 0.165}, "H3": {"Vzz_1e21_V_per_m2": 3.49, "asymmetry": 0.06, "isotope": "2H", "quadrupole_coupling_size_MHz": 0.241, "highest_NQR_line_MHz": 0.184}, "H4": {"Vzz_1e21_V_per_m2": 3.1, "asymmetry": 0.07, "isotope": "2H", "quadrupole_coupling_size_MHz": 0.214, "highest_NQR_line_MHz": 0.164}, "H5": {"Vzz_1e21_V_per_m2": 3.22, "asymmetry": 0.08, "isotope": "2H", "quadrupole_coupling_size_MHz": 0.223, "highest_NQR_line_MHz": 0.171}, "H6": {"Vzz_1e21_V_per_m2": 3.2, "asymmetry": 0.07, "isotope": "2H", "quadrupole_coupling_size_MHz": 0.221, "highest_NQR_line_MHz": 0.17}, "H7": {"Vzz_1e21_V_per_m2": 3.21, "asymmetry": 0.08, "isotope": "2H", "quadrupole_coupling_size_MHz": 0.222, "highest_NQR_line_MHz": 0.171}, "H8": {"Vzz_1e21_V_per_m2": 3.31, "asymmetry": 0.07, "isotope": "2H", "quadrupole_coupling_size_MHz": 0.229, "highest_NQR_line_MHz": 0.176}, "H9": {"Vzz_1e21_V_per_m2": 2.91, "asymmetry": 0.02, "isotope": "2H", "quadrupole_coupling_size_MHz": 0.201, "highest_NQR_line_MHz": 0.152}, "H10": {"Vzz_1e21_V_per_m2": 3.49, "asymmetry": 0.06, "isotope": "2H", "quadrupole_coupling_size_MHz": 0.241, "highest_NQR_line_MHz": 0.185}, "H11": {"Vzz_1e21_V_per_m2": 3.22, "asymmetry": 0.08, "isotope": "2H", "quadrupole_coupling_size_MHz": 0.223, "highest_NQR_line_MHz": 0.171}, "H12": {"Vzz_1e21_V_per_m2": 2.87, "asymmetry": 0.02, "isotope": "2H", "quadrupole_coupling_size_MHz": 0.198, "highest_NQR_line_MHz": 0.15}, "S": {"Vzz_1e21_V_per_m2": 1.63, "asymmetry": 0.74, "isotope": "33S", "quadrupole_coupling_size_MHz": 2.73, "highest_NQR_line_MHz": 1.48}}}, "ground_state": {"method": "r²SCAN+rVV10", "program": "dft", "energy_above_hull_meV_per_atom": 186, "magnetic_order": "none"}, "notes_on_the_results": {"notes": ["By Löwdin's projections, N1's p orbital along the axis of Vzz holds 1.67 electrons, and the two across it 1.36 each on average; N2's p orbital along the axis of Vzz holds 1.65 electrons, and the two across it 1.37 each on average; N3's p orbital along the axis of Vzz holds 1.66 electrons, and the two across it 1.36 each on average. These counts move charge from anions to cations, so they compare only between sites with like neighbours, and to about 0.03 electron. In our tests such counts followed large changes of a gradient, but not always those of about 10%.", "Where the asymmetry is near 1, Vzz's sign and axis say little.", "The remaining notes are on the crystal's structure and ground state.", "The crystal's relaxation moved far from the starting structure."]}, "run_times": {"this_property": ["r²SCAN+rVV10 single point with electric field gradients (64 atoms, 80 k-points): 39 s on 16 vCPUs (AMD EPYC).", "r²SCAN+rVV10 single point (64 atoms, 80 k-points): 58 s on 16 vCPUs (AMD EPYC).", "Together these used 26 vCPU-minutes."]}}